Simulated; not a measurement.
{"formula": "CaCl2", "space_group": "Pnnm", "property": "relaxed structure and ground state", "method": {"name": "PBE", "program": "dft", "in_general": "The crystal is relaxed with density functional theory in a plane-wave PAW code, using PBE, a GGA functional, with spin. DFT starts from a learned potential's guess (PET-MAD or PET-OMat) where that lies near the starting structure, and from the starting structure too where the guess goes far. A few collinear magnetic orders are tried wherever a moment survives, and the relaxation keeps the starting symmetry unless such an order lowers it. All this is at 0 K, for perfectly ordered crystals, without zero-point energy, spin–orbit coupling, a Hubbard U or long-range dispersion forces."}, "structure": {"cell": {"a": 6.434, "b": 6.478, "c": 4.195}, "sites": [["Ca", "2a", 0, 0, 0], ["Cl", "4g", 0.2984, 0.3089, 0]], "relaxed_in": "PBE", "starting_structure": "a measured one from the Crystallography Open Database", "before_relaxation": {"space_group": "Pnnm", "cell": {"a": 6.24, "b": 6.43, "c": 4.2}, "sites": [["Ca", "2a", 0, 0, 0], ["Cl", "4g", 0.275, 0.325, 0]]}}, "values": {"volume_Å3_per_atom": 29.14, "density_g_per_cm3": 2.11, "formation_energy_eV_per_atom": -2.45, "band_gap_eV": 5.33, "least_direct_gap_eV": 5.33, "magnetic_order": "none"}, "measured": ["Measured at an unlisted temperature: a = 6.240 Å, b = 6.430 Å and c = 4.200 Å (Zeitschrift für Kristallographie 90, 374, 1935; COD 1011280). Cells that old were often given in kX units, and so may be 0.2% too short. The relaxed volume is 3.8% larger. In the measured cell, the relaxed fractional coordinates put every atom within 0.18 Å of its measured place."], "notes_on_the_results": {"notes": ["Relaxed CaCl₂: space group Pnnm, which is within 0.1 Å of space group P4_2/mnm, 6 atoms in the primitive cell, 29.14 Å³ per atom, 2.11 g/cm³", "Neighbours: Ca has 6 Cl (4 at 2.76 and 2 at 2.77 Å) [CaCl₆ octahedron, angles 81 to 99°]. Cl has 3 Ca (2 at 2.76 and 1 at 2.77 Å).", "Formation energy: −2.450 eV per atom, from fcc Ca (space group Fm-3m) and Cl₂ molecules.", "Magnetism: no moments survive from a start with parallel spins.", "Band gap (PBE): 5.33 eV, direct, at Γ."]}, "run_times": {"this_calculation": ["PBE single point (6 atoms, 54 k-points, spin-polarised): 4 s on 4 vCPUs (Intel Xeon).", "PBE relaxation, 3 runs (6 atoms): from 5 s (54 k-points, 2 steps) to 8 s (224 k-points, 2 steps) on 4 vCPUs, summing to 20 s.", "PBE single point with band energies, 2 runs (6 atoms, 54 k-points): 3 s (bands at 14 k-points) and 9 s (bands at 93 k-points) on 4 vCPUs.", "Together these used 2.4 vCPU-minutes."]}}